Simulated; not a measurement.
{"formula": "NdScO3", "space_group": "Pnma", "property": "the elastic constants, and the bulk, shear and Young's moduli", "method": {"name": "small strains, starting from the crystal as relaxed in revPBE+D3", "program": "our DFT code", "run_in": "revPBE+D3", "as_run": ["Our DFT code strained the relaxed crystal, in revPBE+D3."], "in_general": "The cell is strained slightly along each independent direction, its atoms are relaxed, and the elastic constants are read from the stresses, in the ground state's own method and magnetic order. The moduli are Hill's means for a dense polycrystal at 0 K. They say how a perfect crystal gives at first, and nothing of when it yields or breaks. Our DFT code, VASP or ABINIT gives the forces and stresses, and our own scripts fit the constants to them. Outside our DFT code they also relax the atoms, and they correct VASP's stress for its cutoff.", "caveats": ["Our PAW files hold the 4f electrons of Nd in the core, as those of a trivalent ion, so its 4f moments and levels are left out unless a method treats that shell by name."]}, "notes": ["Our DFT code strained the relaxed crystal, in revPBE+D3."], "structure": {"cell": {"a": 5.799, "b": 8.018, "c": 5.573}, "sites": [["Nd", "4c", 0.0565, 0.25, 0.4845], ["Sc", "4a", 0, 0, 0], ["O", "4c", 0.46, 0.25, 0.6094], ["O", "8d", 0.1994, 0.5575, 0.6979]], "relaxed_in": "revPBE+D3", "starting_structure": "a measured one from the Crystallography Open Database"}, "values": {"bulk_modulus_in_GPa": 163, "shear_modulus_in_GPa": 84, "Young's_modulus_in_GPa": 214}, "notes_on_the_results": {"notes": ["Elastic constants in GPa (atoms relaxed under strains of about 1%, x along a and y in the plane of a and b): C₁₁ = 273, C₁₂ = 107, C₁₃ = 123, C₂₂ = 250, C₂₃ = 106, C₃₃ = 274, C₄₄ = 85.1, C₅₅ = 80.3, C₆₆ = 101.", "A polycrystal, by Hill's mean: bulk modulus 163 GPa, shear modulus 83.5 GPa, Young's modulus 214 GPa, Poisson's ratio 0.28."]}, "run_times": {"this_calculation": ["Our DFT code, revPBE+D3 relaxation in a fixed cell for the elastic constants, 6 runs (20 atoms, 72 k-points): from 13 s (4 steps) to 31 s (5 steps) on 16 vCPUs, summing to 1.8 min.", "Our DFT code, revPBE+D3 relaxation in a fixed cell for the elastic constants (20 atoms, 72 k-points, 3 steps): 32 s on 4 vCPUs (Intel Xeon).", "Together these used 30 vCPU-minutes."]}}